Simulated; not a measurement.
{"formula": "C16H13N3O5S", "space_group": "P-1", "property": "effective masses", "method": {"name": "r²SCAN+rVV10 without spin–orbit coupling or phonons, as the bare bands' conductivity masses, averaged over each edge's carriers at 300 K", "program": "The DFT code and BoltzTraP2 26.3.1"}, "notes": ["A carrier's mass is the harmonic mean over directions.", "The distance to the next band is the least at one k-point, among the states within 0.1 eV of the edge.", "A density-of-states mass gives the effective density of states at 300 K, and can lie under the conductivity mass where a band isn't parabolic.", "Values are capped at 50 mₑ. A heavier mass is only rough, and the interpolation's noise can make it far too light.", "Coordinates of k are in the reciprocal axes of the conventional cell.", "The remaining notes are on the crystal's structure and ground state.", "In a crystal of molecules, the gap in r²SCAN+rVV10 was typically 35 to 45% narrower than by G₀W₀ in our tests."], "caution": "Some of these results are doubtful; see the notes after them.", "structure": {"cell": {"a": 5.82, "b": 7.24, "c": 17.636, "alpha": 78.03, "beta": 88.53, "gamma": 84.35}, "sites": [["C", "2i", 0.0109, 0.4071, 0.1867], ["C", "2i", 0.0213, 0.9079, 0.1399], ["C", "2i", 0.0773, 0.2543, 0.5022], ["C", "2i", 0.0731, 0.8345, 0.4439], ["C", "2i", 0.0779, 0.6128, 0.883], ["C", "2i", 0.1113, 0.643, 0.7444], ["C", "2i", 0.1504, 0.2123, 0.6597], ["C", "2i", 0.1654, 0.1823, 0.7445], ["C", "2i", 0.1603, 0.1335, 0.9015], ["C", "2i", 0.269, 0.3225, 0.5284], ["C", "2i", 0.2905, 0.6861, 0.8817], ["C", "2i", 0.3055, 0.3035, 0.6072], ["C", "2i", 0.3253, 0.7131, 0.7453], ["C", "2i", 0.3547, 0.1974, 0.8612], ["C", "2i", 0.3599, 0.2207, 0.7811], ["C", "2i", 0.4154, 0.7389, 0.8139], ["H", "2i", 0.015, 0.4267, 0.0632], ["H", "2i", 0.0436, 0.2692, 0.4412], ["H", "2i", 0.0383, 0.6271, 0.6906], ["H", "2i", 0.1427, 0.926, 0.3295], ["H", "2i", 0.1735, 0.9635, 0.1102], ["H", "2i", 0.1746, 0.4657, 0.1878], ["H", "2i", 0.15, 0.1168, 0.9639], ["H", "2i", 0.2258, 0.8932, 0.4585], ["H", "2i", 0.3895, 0.3899, 0.4863], ["H", "2i", 0.4501, 0.362, 0.628], ["H", "2i", 0.4229, 0.1998, 0.1854], ["H", "2i", 0.4981, 0.2313, 0.8921], ["H", "2i", 0.51, 0.2693, 0.7483], ["O", "2i", 0.2782, 0.6616, 0.0144], ["O", "2i", 0.3343, 0.8068, 0.5951], ["O", "2i", 0.3552, 0.4161, 0.3394], ["O", "2i", 0.375, 0.0827, 0.3316], ["O", "2i", 0.4276, 0.221, 0.0484], ["N", "2i", 0.0212, 0.8828, 0.2168], ["N", "2i", 0.0318, 0.853, 0.3683], ["N", "2i", 0.3871, 0.7104, 0.9539], ["S", "2i", 0.4961, 0.7601, 0.6593]], "relaxed_in": "r²SCAN+rVV10", "starting_structure": "a measured one from the Crystallography Open Database"}, "values": {"electron_mass_mₑ": 8.6, "electron_masses_by_direction_mₑ": {"at 13° from a": 4.1, "at 18° from the normal to the ac plane": 9.6, "normal to the ab plane": "over 50"}, "electron_density_of_states_mass_mₑ": 5.5, "effective_density_of_conduction_states_at_300_K_per_cm3": 3.2e+20, "conduction_bottom_at": "zone-boundary point k = (0.5, 0, 0)", "distance_to_the_next_conduction_band_eV": 0.0, "hole_mass_mₑ": "over 50", "hole_masses_by_direction_mₑ": {"at 6° from b": 31, "along a": "over 50", "at 2° from the normal to the ab plane": "over 50"}, "hole_density_of_states_mass_mₑ": 15, "effective_density_of_valence_states_at_300_K_per_cm3": 1.5e+21, "valence_top_at": "zone-boundary point k = (0, 0.5, 0.5)", "distance_to_the_next_valence_band_eV": 0.0}, "ground_state": {"method": "r²SCAN+rVV10", "program": "dft", "energy_above_hull_meV_per_atom": 313, "magnetic_order": "none"}, "notes_on_the_results": {"notes": ["Electrons, whose edge lies at the zone-boundary point k = (0.5, 0, 0): 4.10 mₑ at 13° from a, 9.60 at 18° from the normal to the ac plane and 1100 normal to the ab plane, with a harmonic mean of 8.60. Their density-of-states mass, with all bands and valleys, is 5.46 mₑ. At the edge's own wavevector, the next band lies 0.10 eV higher. Among the states within 0.1 eV of the edge, that vertical distance falls to zero.", "Holes, whose edge lies at the zone-boundary point k = (0, 0.5, 0.5): 31.1 mₑ at 6° from b, 58 along a and 580 at 2° from the normal to the ab plane, with a harmonic mean of 59. Their density-of-states mass, with all bands and valleys, is 15.1 mₑ. At the edge's own wavevector, the next band lies 0.02 eV lower. Among the states within 0.1 eV of the edge, that vertical distance falls to zero.", "HSE06 puts the conduction bottom at zone-boundary point k = (0.5, 0, 0.5), so the electrons' masses may differ from these.", "HSE06 puts the valence top at zone-boundary point k = (0.5, 0, 0.5), so the holes' masses may differ from these.", "The remaining notes are on the crystal's structure and ground state.", "Its volume ends 7% smaller than in the measured structure from which it began. The calculation leaves out thermal and zero-point expansion."], "on_the_method": {"known_error": "We have no test on crystals of molecules or on bands as narrow as its electrons' and holes', whose masses depend strongly on the functional, and whose real carriers often hop as small polarons."}}, "run_times": {"this_property": ["r²SCAN+rVV10 single point with band energies, 5 runs (76 atoms, 16 k-points): from 44 s (bands at 42 k-points) to 2.0 min (bands at 320 k-points) on 16 vCPUs (Intel Xeon), summing to 8.2 min.", "BoltzTraP2, band interpolation and Boltzmann transport (76 atoms, 8 bands, 424 irreducible k-points): 3 s on 4 vCPUs (AMD EPYC).", "Together these used 2.2 vCPU-hours."]}}